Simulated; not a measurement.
{"formula": "Al4SnTe7", "space_group": "Pmn2_1", "property": "band gap", "method": {"name": "HSE06, without phonons or spin–orbit coupling, but for the values that name the coupling", "program": "dft", "known_error": "In our tests on 150 semiconductors to which it gave 1 to 4 eV, HSE06 missed the measured gap by 0.3 eV on average, and was up to about 1 eV too narrow in ionic ones."}, "notes": ["HSE06's band edges were sought on its k-mesh, at points where the ground state's bands lie at or near their edges, and where its own levels pointed to a narrower gap. So a place that symmetry doesn't fix is usually taken from those bands, and is only rough.", "The change that spin–orbit coupling makes to the gap is from HSE06 made self-consistent with it.", "In our tests on 16 gaps under 4 eV, HSE06 with the coupling was 0.2 eV narrower than measured on average, and it can be 1 eV narrower in an ionic crystal.", "Coordinates of k are in the reciprocal axes of the conventional cell."], "values": {"band_gap_eV": 2.15, "gap_type": "indirect, but nearly direct", "valence_top_at": "near k = (0, 0.33, 0)", "conduction_bottom_at": "zone-boundary point k = (0, 0.5, 0.5)", "least_direct_gap_eV": 2.18, "least_direct_gap_at": "zone-boundary point k = (0, 0.5, 0)", "band_gap_with_spin_orbit_eV": 2.06, "gap_type_with_spin_orbit": "indirect", "least_direct_gap_with_spin_orbit_eV": 2.15}, "structure": {"cell": {"a": 16.596, "b": 7.197, "c": 6.816}, "sites": [["Al", "4b", 0.1249, 0.161, 0], ["Al", "4b", 0.2472, 0.6788, 0.0067], ["Sn", "2a", 0, 0.4584, 0.5389], ["Te", "2a", 0, 0.3669, 0.1021], ["Te", "4b", 0.1174, 0.1564, 0.6099], ["Te", "4b", 0.1176, 0.8284, 0.1333], ["Te", "4b", 0.2396, 0.674, 0.6154]], "relaxed_in": "r²SCAN+rVV10", "starting_structure": "a calculated one from the Alexandria database"}, "ground_state": {"method": "r²SCAN+rVV10", "program": "dft", "energy_above_hull_meV_per_atom": 36, "band_gap_eV": 1.77, "band_gap_with_spin_orbit_eV": 1.68, "magnetic_order": "none"}, "run_times": {"this_property": ["HSE06 single point with band energies, 2 runs (24 atoms): 24 s (9 k-points, bands at 3 k-points) and 47 s (12 k-points, bands at 10 k-points) on 32 vCPUs (AMD EPYC).", "HSE06+SOC single point with band energies (24 atoms, 9 k-points, bands at 3 k-points): 2.5 min on 32 vCPUs (AMD EPYC).", "Together these used 2.0 vCPU-hours."]}}